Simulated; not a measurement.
{"formula": "Sr3Ga2", "space_group": "I4/mmm", "property": "Bader charges", "method": {"name": "r²SCAN+rVV10, with Bader's analysis of the density", "program": "our DFT code", "known_error": "In our tests on over 100 crystals, our DFT code's and VASP's mean charges of an element differed by 0.01 e in the median, and by about 0.3 e at most, in perchlorates, where our DFT code's match a calculation with all the electrons."}, "notes": ["Sites are numbered by element in the order of the structure's list, and are given only where an element's atoms differ by 0.05 e or more.", "A Bader charge is not an oxidation state: in a salt it's usually smaller, and in an alloy it also counts how the atoms share the space.", "Our own script averages the atoms' charges, and gives any maximum of the density on a bond between two like atoms of a non-metal or metalloid to those atoms."], "caution": "Some of these results are doubtful; see the notes after them.", "structure": {"cell": {"a": 3.896, "c": 22.191}, "sites": [["Sr", "2a", 0, 0, 0], ["Sr", "4e", 0, 0, 0.1705], ["Ga", "4e", 0, 0, 0.4113]], "relaxed_in": "r²SCAN+rVV10", "starting_structure": "a calculated one from the Alexandria database"}, "values": {"mean_charges_e": null}, "ground_state": {"method": "r²SCAN+rVV10", "program": "our DFT code", "energy_above_hull_meV_per_atom": 68, "magnetic_order": "antiferromagnetic"}, "notes_on_the_results": {"notes": ["A run for this analysis departs from the ground state's: a moment differs by 0.24 μB. So one of the two isn't converged, or they are in different states. For that reason its figures, which follow, don't count as the crystal's values.", "Bader charges, in e, as each element's mean: Sr +1.14 and Ga −1.71.", "Where an element's atoms differ, their charges by site are: Sr1 +1.27 and Sr2 +1.07.", "The atoms' regions have mean volumes, in Å³, of: Sr 25.7 and Ga 45.7.", "The remaining notes are on the crystal's structure and ground state.", "Another structure of this formula, one built by analogy with a form of Eu₃Ga₂, in space group C2/c, lies 48 meV per atom below the crystal.", "Only some starts reach its moments, and DFT often gives such a metal moments that the real one lacks, so this one's may not be real."]}, "run_times": {"this_property": ["Our DFT code, r²SCAN+rVV10 single point with Bader charges, 2 runs (10 atoms, 400 k-points, spin-polarised): 44 to 66 s each on 16 vCPUs (AMD EPYC)."]}}